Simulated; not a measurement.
{"formula": "Ca2Au3In", "space_group": "Imm2", "property": "relaxed structure and formation energy", "method": {"name": "r²SCAN", "program": "dft", "known_error": "On alloys and other crystals with few anions or none in our tests, it missed measured formation enthalpies by 0.05 eV per atom and volumes by 1.5% on average. Its competing phases and elements may have used any of our builds. Put on one zero, their energies agreed within 0.13 meV per atom in nine of ten, but about one magnetic run in fifty ended in another state."}, "notes": ["A learned potential took the relaxation's first steps, and DFT finished it. No distortion of lower symmetry was looked for, except any that an order of spins or orbitals brings, so the crystal may be unstable against one.", "The values with spin–orbit coupling rest on a further run, with no atom moved. All the others leave it out.", "The hull is built from a list of measured and predicted phases of these elements, in the same method. Most of those were relaxed by a learned potential and then loosely by DFT, which in a few left the potential's cell as it was.", "In our tests the cohesive energies of 22 transition metals missed by 0.4 eV per atom on average, and a compound carries its elements' errors in proportion.", "The states at the Fermi level are averaged over about 0.1 eV.", "A label such as Ca1 counts that element's sites, in the structure's order.", "The formation energy is relative to fcc Ca, fcc Au and tetragonal In.", "Our list of phases has no other structure of this formula, so none was compared."], "structure": {"cell": {"a": 4.066, "b": 4.117, "c": 17.927}, "sites": [["Ca", "2a", 0, 0, 0], ["Ca", "2b", 0, 0.5, 0.2181], ["Au", "2a", 0, 0, 0.4206], ["Au", "2a", 0, 0, 0.5705], ["Au", "2b", 0, 0.5, 0.6704], ["In", "2b", 0, 0.5, 0.823]], "relaxed_in": "r²SCAN", "before_relaxation": {"source": "a calculated one from the Alexandria database", "space_group": "Imm2", "cell": {"a": 4.017, "b": 4.208, "c": 18.242}, "sites": [["Ca", "2a", 0, 0, 0], ["Ca", "2b", 0, 0.5, 0.2157], ["Au", "2a", 0, 0, 0.4205], ["Au", "2a", 0, 0, 0.5696], ["Au", "2b", 0, 0.5, 0.6679], ["In", "2b", 0, 0.5, 0.8202]]}}, "values": {"formation_energy_eV_per_atom": -0.68, "energy_above_hull_meV_per_atom": 85, "cohesive_energy_eV_per_atom": 3.49, "band_gap_eV": 0.0, "states_at_fermi_level_per_eV_per_atom": 0.53, "unenhanced_sommerfeld_coefficient_mJ_per_K2_per_mol_of_atoms": 1.24, "density_g_per_cm3": 8.7, "volume_Å3_per_atom": 25.01, "magnetic_order": "none", "formation_energy_with_spin_orbit_eV_per_atom": -0.687, "band_gap_with_spin_orbit_eV": 0.0, "states_at_fermi_level_with_spin_orbit_per_eV_per_atom": 0.53, "dimensions_of_bonding": 3, "is_polar": true, "nearest_neighbours_Å": {"Au–In": 2.68, "Au–Au": 2.69, "Ca–Au": 3.02}, "neighbours": {"Ca1": "10 Au (4 at 3.16, 4 at 3.22 and 2 at 3.67 Å) and 2 In at 3.78 Å", "Ca2": "6 Au (4 at 3.02 and 2 at 3.34 Å) and 4 In at 3.45 Å", "Au1": "2 In at 2.68 Å, 1 Au at 2.69 Å and 4 Ca at 3.22 Å", "Au2": "3 Au (1 at 2.69 and 2 at 2.73 Å) and 6 Ca (4 at 3.16 and 2 at 3.34 Å)", "Au3": "2 Au at 2.73 Å, 1 In at 2.74 Å and 6 Ca (4 at 3.02 and 2 at 3.67 Å)", "In": "3 Au (2 at 2.68 and 1 at 2.74 Å) and 6 Ca (4 at 3.45 and 2 at 3.78 Å)"}, "lowest_mixture_of_other_formulas": [{"formula": "CaAu2", "space_group": "Imma", "share_of_atoms": 0.5, "formation_energy_eV_per_atom": -0.763, "structure_is_from": "the Materials Project"}, {"formula": "CaAuIn", "space_group": "Pnma", "share_of_atoms": 0.5, "formation_energy_eV_per_atom": -0.765, "structure_is_from": "the Materials Project"}], "energy_above_that_mixture_meV_per_atom": 85}, "notes_on_the_results": {"notes": ["No lower state came from starting with parallel spins."]}, "run_times": {"relaxation_and_ground_state": ["The learned potential PET-MAD, first guess at the structure, which DFT may not use (6 atoms): 10 s on 4 vCPUs (AMD EPYC).", "r²SCAN single point, 5 runs (6 atoms): from 6 s (200 k-points, light settings) to 26 s (576 k-points) on 4 vCPUs, summing to 67 s.", "r²SCAN relaxation (6 atoms, 243 k-points, 6 steps): 14 s on 4 vCPUs (AMD EPYC).", "r²SCAN relaxation (6 atoms, 576 k-points, 5 steps): 17 s on 16 vCPUs (Intel Xeon).", "r²SCAN single point with band energies (6 atoms, 320 k-points, bands at 282 k-points): 16 s on 16 vCPUs (Intel Xeon).", "r²SCAN single point with density of states (6 atoms, 147 k-points, 1,176-point k-mesh for the density of states): 29 s on 4 vCPUs (Intel Xeon).", "r²SCAN+SOC single point with density of states (6 atoms, 147 k-points, 1,176-point k-mesh for the density of states): 19 s on 16 vCPUs (AMD EPYC).", "Together these used 22 vCPU-minutes."]}}